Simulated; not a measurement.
{"film": "amorphous In–Zn oxide (In:Zn = 1:1)", "defect": "one added H", "method": "Plane-wave PAW DFT in VASP 6.6.1, with the potentials In_d, Ga_d_GW, Zn, O and H, at 450 eV, in a periodic amorphous cell of about 72 metal atoms, made self-consistent at the one k-point (¼, ¼, ¼). Each run begins with a rough one in PBEsol, which in a charged cell gives a BRMIX warning, as it starts from neutral atoms. Every run is a single point at a structure that r²SCAN relaxed in our DFT code, in a cell that a learned potential had quenched. A defect's structure is a minimum from a search about one site. It needn't be the lowest there, nor its charge the stable one. The cell has one defect for about 100 O, and a uniform background cancels any charge. Its O are matched to the perfect film's by the least movement, which also names any vacant site, and a distance from the defect is from the nearest of that site and its H. r²SCAN and LAK are meta-GGAs, and HSE06 is a screened hybrid. A shift is a core electron's binding energy, as XPS sees it, less its element's mean in the perfect cell. An initial-state shift has no hole, and is that of the depth of r²SCAN's 1s level, for the metals too. A shift with the hole comes from the cost in total energy of taking an electron from one atom's O 1s, In 3d, Ga 2p or Zn 2p shell and out of the cell, while the valence electrons relax, without spin, and the atoms and the other core electrons are held. That cost less the 1s level's depth is set against its mean over eight O, or two atoms of that metal, drawn at random from the perfect cell, and the difference is added to the initial-state shift. A defect's cell is aligned with the perfect one on the levels of the half of the atoms that lie furthest from the defect. The atoms described are any hydroxyl's O, the nearest metal to any H on metal and, where electrons are trapped, the nearby metal or pair of metals whose spheres gain most s electrons in r²SCAN. Beside an H, those must also match the metals that hold the electrons in our DFT code. If that leaves no O or no metal, the most changed one is added, which is that within 4 Å whose 1s level the defect moves most, up or down. In, Ga and Zn count as bonded to O within 2.65, 2.35 and 2.5 Å, and to H within 2.45, 2.2 and 2.25, and H to O within 1.3.", "film's_making": "The film is modelled by 7 cubic, periodic and stoichiometric cells of 162 atoms, with no surface and no hydrogen of their own. A learned potential cooled each from a melt, at 10 K/ps from 1,900 to 700 K, at no pressure. 5 more of this film's cells were dropped for beginning to crystallise. r²SCAN relaxed the cells to zero pressure, though a cube keeps a shear stress of about 1 GPa, and aged them: it put a vacancy (neutral, and +2) or a proton at each O, or a hydride beside each metal atom, relaxed, undid that and relaxed again, and kept any form that was over 0.04 eV lower with no O–O or metal–metal bond. A wider search can still find lower ones. A sputtered or ALD film isn't made so, and its structure may differ.", "known_errors": "An initial-state shift can have the wrong sign beside a defect: in our first 450 or so defects, r²SCAN's hole added 0.4 to 1.0 eV at a hydroxyl, and took 0.3 to 1.0 eV from a metal with trapped electrons, 0.2 ± 0.1 from a hydride's metal and 0.1 ± 0.2 from an O beside a vacancy. Beside a charged defect that was alone, with no free carriers, the shifts would be roughly 0.2 eV higher for each positive charge and lower for each negative one, which can be 100% of them, and that isn't added. The few drawn atoms leave the zero of the shifts with a hole unsure by about 0.04 eV, or 8% of a shift of 0.5 eV. In five defects' cells, a cutoff of 600 eV or four k-points moved r²SCAN's shifts by at most 0.01 eV, or 2% of their mean size. Between gases, such shifts were within about 5% of those of PySCF with all electrons, though each metal had only two or three gases. No larger cell was tried, and no second code has repeated a film.", "lab_check": "Against hydroxyls' measured O 1s shifts in eight crystalline hydroxides and oxyhydroxides, r²SCAN's were 14% (0.16 eV) off on average, mostly too small, which passes our bar of 25%. LAK's and HSE06's were 12% off. In amorphous InGaZnO₄, ZnGa₂O₄ and ZnAl₂O₄, seven separations of O 1s from a metal's line, less the same in that metal's own oxide, were 92% (0.23 eV) off in r²SCAN, which misses that bar, though the sources themselves scatter by 0.1 to 0.3 eV. The shifts of metal–metal bonds in GaSe and InSe had the right sign and were 33% too small, but are too few for a test. No shift at a vacancy or a hydride was checked.", "series": "XPS shifts: added H atoms in amorphous In–Zn oxide (In:Zn = 1:1)", "cell": {"name": "cell 7, site 147", "atoms_with_no_defect": "In36 Zn36 O90", "side_Å": 12.81, "film's_density_g/cm³": 6.32}, "charge": "+1", "hydrogen_is": "a hydroxyl", "atoms_within_4_Å_of_the_defect_or_described_below,_by_their_numbers_in_this_cell,_xyz_in_Å": "H 162: 0.00 0.00 0.00; O 73: -0.85 0.29 0.40; O 79: 1.44 -0.16 -1.23; Zn 50: 0.07 1.88 1.35; Zn 60: -1.99 -0.60 -1.09; Zn 52: -1.59 -1.18 1.65; O 106: 1.92 0.93 1.55; O 147: 0.11 -1.96 1.93; Zn 38: 0.88 -1.95 -1.89; O 119: 0.07 2.84 -0.38; In 32: 1.17 1.73 -2.09; Zn 71: 2.96 0.05 -0.04; O 80: -1.01 -1.77 -2.24; In 2: 1.76 -0.91 2.62; O 110: -2.89 -1.78 0.27; Zn 37: 0.65 -3.42 0.92; O 92: -0.30 1.22 -3.46; O 138: -2.91 0.68 -2.23; O 81: 1.53 -3.44 -0.90; O 116: 3.53 -1.42 1.09", "atoms": [{"line": "O 1s of atom 73", "is": "a hydroxyl's O", "neighbours_(and_how_many_O_each_metal_has)": "Zn at 2.07 Å (4 O), Zn at 2.07 Å (4 O), Zn at 2.07 Å (4 O); H at 0.987 Å", "from_the_defect_Å": 0.99, "in_the_perfect_film": "Zn at 1.98 Å (4 O), Zn at 1.99 Å (4 O), Zn at 2.04 Å (4 O), In at 2.24 Å (5 O)", "moved_from_there_Å": 0.78, "initial-state_shift_in_r²SCAN_eV": 0.73, "of_which_the_change_from_the_perfect_film_eV": 0.92, "shift_with_the_hole_eV": {"r²SCAN": 1.52, "LAK": 1.66, "HSE06": 1.53}}, {"line": "Zn 2p of atom 52", "is": "the most changed metal within 4 Å", "neighbours": "O at 1.89, 1.93, 1.99 and 2.07 Å; nearest metal Zn at 2.82 Å", "from_the_defect_Å": 2.58, "in_the_perfect_film": "O at 1.88, 1.95, 1.99 and 2.04 Å; nearest metal Zn at 2.73 Å", "moved_from_there_Å": 0.06, "initial-state_shift_in_r²SCAN_eV": 0.18, "of_which_the_change_from_the_perfect_film_eV": 0.24, "shift_with_the_hole_eV": {"r²SCAN": 0.22, "LAK": 0.21, "HSE06": 0.25}}], "other_atoms_within_4_Å": {"columns": "the atom (and its neighbours), its distance from the defect in Å, its initial-state shift in r²SCAN, and the change in that from the perfect film, in eV", "rows": ["O 79 (InZn2) 1.90 0.07 0.22", "Zn 50 (4 O) 2.31 0.26 0.23", "Zn 60 (4 O) 2.35 0.17 0.07", "O 106 (In2Zn2) 2.63 0.08 -0.05", "O 147 (InZn2) 2.76 -0.01 -0.02", "Zn 38 (4 O) 2.85 0.14 0.07", "O 119 (In3Zn) 2.86 0.57 0.04", "In 32 (5 O) 2.95 0.38 0.09", "Zn 71 (4 O) 2.96 -0.13 0.11", "O 80 (InZn2) 3.03 -0.03 0.03", "In 2 (5 O) 3.28 -0.01 0.01", "O 110 (Zn4) 3.41 0.40 0.34", "Zn 37 (4 O) 3.60 0.09 -0.01", "O 92 (In2Zn2) 3.68 0.13 -0.01", "O 138 (InZn3) 3.73 0.50 0.10", "O 81 (InZn3) 3.87 0.10 -0.01", "O 116 (In2Zn2) 3.96 0.06 0.01"]}, "initial-state_shifts_in_r²SCAN_of_the_cell's_89_O_other_than_a_hydroxyl's": {"mean_change_from_the_perfect_film_of_the_10_within_4_Å_eV": 0.07, "greatest_eV": {"here": 0.73, "at_the_same_sites_in_the_perfect_film": 0.75}, "number_over_+0.8_eV": {"here": 0, "at_the_same_sites_in_the_perfect_film": 0}}, "rough_addition_to_the_shifts_beside_the_defect_if_it_were_alone,_with_no_background_or_free_carriers,_as_a_point_charge_in_the_film's_calculated_static_permittivity_eV": 0.18, "mean_seconds_for_one_hole_on_16_vCPUs,_with_the_last_two_starting_from_r²SCAN's_orbitals": {"the start in PBEsol": 196, "r²SCAN": 376, "LAK": 384, "HSE06": 1781}, "run_times": ["r²SCAN ground state, with core levels and field gradients, in VASP, 2 runs (162 to 163 atoms): 746 to 818 s each on 16 vCPUs (AMD EPYC).", "single points with a core hole in r²SCAN, then LAK, then HSE06, in VASP, 2 runs (163 atoms): 2,492 to 2,982 s each on 16 vCPUs (Intel Xeon).", "LAK ground state, with core levels and field gradients, in VASP (163 atoms): 784 s on 16 vCPUs (AMD EPYC).", "HSE06 ground state, with core levels and field gradients, in VASP (163 atoms): 3,090 s on 16 vCPUs (Intel Xeon)."]}